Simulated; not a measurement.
{"formula": "PaOI", "space_group": "R-3m", "property": "relaxed structure and formation energy", "method": {"name": "r²SCAN+rVV10", "program": "dft", "known_error": "On compounds of Pa to Cm in our tests, with or without rVV10, it missed over 50 measured formation enthalpies by 0.07 to 0.08 eV per atom and 147 volumes by 2.2% on average. Its competing phases and elements may have used any of our builds. Put on one zero, their energies agreed within 0.13 meV per atom in nine of ten, but about one magnetic run in fifty ended in another state."}, "notes": ["The values with spin–orbit coupling rest on a further run, with no atom moved and the spins started along c. All the others leave it out. With Pa to Cm we haven't tested the coupling's effect on the formation energy against measurement, and it can differ much between functionals and between programs.", "The hull is built from a list of measured and predicted phases of these elements, in the same method. Most of those were relaxed by a learned potential and then loosely by DFT, which in a few left the potential's cell as it was.", "In our tests the cohesive energies of Th to Cm missed by up to 1 eV per atom.", "The formation energy is relative to tetragonal Pa, O₂ molecules and solid I₂.", "Few compounds of Pa have been made, so a missing competing phase is likelier than usual.", "A partly filled 5f shell has several states in r²SCAN, and a calculation can end in one that is up to 0.1 eV per atom above the lowest, with another gap and another ranking of the magnetic orders.", "The moments on protactinium are the spins alone, without the orbital moment, which opposes the spin and is usually as large or larger. The real moments on protactinium, and their order, may be quite different, or they may vanish.", "Protactinium has no stable isotope, so this crystal is radioactive.", "r²SCAN+rVV10 can choose the wrong magnetic order, or give one to a crystal that really has none."], "caution": "Some of these results are doubtful; see the notes after them.", "values": {"formation_energy_eV_per_atom": -2.435, "energy_above_hull_meV_per_atom": 16, "cohesive_energy_eV_per_atom": 6.16, "band_gap_eV": 0.29, "gap_is_direct": false, "least_direct_gap_eV": 0.32, "density_g_per_cm3": 8.41, "volume_Å3_per_atom": 24.62, "magnetic_order": "antiferromagnetic", "kind_of_order_is_decided_in_this_method": true, "net_moment_μB_per_formula_unit": 0.0, "formation_energy_with_spin_orbit_eV_per_atom": -2.426, "band_gap_with_spin_orbit_eV": 0.23, "dimensions_of_bonding": 2, "is_polar": false, "nearest_neighbours_Å": {"Pa–O": 2.31, "Pa–I": 3.26}, "neighbours": {"Pa": "4 O (3 at 2.31 and 1 at 2.38 Å) and 3 I at 3.26 Å", "O": "4 Pa (3 at 2.31 and 1 at 2.38 Å)", "I": "3 Pa at 3.26 Å"}, "shortest_distances_of_other_pairs_Å": {"Pa–Pa": 3.54}, "lowest_mixture_of_other_formulas": [{"formula": "PaOI2", "space_group": "R3m", "share_of_atoms": 0.667, "formation_energy_eV_per_atom": -2.22, "structure_is_from": "Alexandria"}, {"formula": "PaO2", "space_group": "Fm-3m", "share_of_atoms": 0.25, "formation_energy_eV_per_atom": -3.884, "structure_is_from": "the Materials Project"}, {"formula": "Pa", "share_of_atoms": 0.083}], "energy_above_that_mixture_meV_per_atom": 16}, "structure": {"cell": {"a": 3.97, "c": 32.462}, "sites": [["Pa", "6c", 0, 0, 0.2082], ["O", "6c", 0, 0, 0.1348], ["I", "6c", 0, 0, 0.3871]], "relaxed_in": "r²SCAN+rVV10", "before_relaxation": {"source": "a calculated one from the Alexandria database", "space_group": "R-3m", "cell": {"a": 3.963, "c": 34.708}, "sites": [["Pa", "6c", 0, 0, 0.2069], ["O", "6c", 0, 0, 0.1382], ["I", "6c", 0, 0, 0.393]]}}, "notes_on_the_results": {"notes": ["DFT reaches this structure both by itself and after a learned potential has taken the relaxation's first steps. No distortion of lower symmetry was looked for, except any that an order of spins or orbitals brings, so the crystal may be unstable against one.", "Through its 4 O and 3 I, Pa shares edges with 9 Pa.", "The strongest bonds, judged by their lengths, form layers, and the shortest contact between those is I–I at 4.18 Å.", "Another structure of this formula, one built by analogy with a form of NpOI, in space group P4/nmm, lies 65 meV per atom above the crystal.", "In its magnetic order, a distortion strains the crystal by up to 0.3% and shifts atoms by up to 0.07 Å, which is averaged out in the structure that is given. Before that averaging, half of Pa has 4 O (1 at 2.30, 2 at 2.35 and 1 at 2.43 Å) and half has 4 O (2 at 2.28, 1 at 2.33 and 1 at 2.34 Å).", "Its gap is called direct or indirect in the zone of the magnetic cell, which is 4 times as large as the crystal's primitive cell and folds its bands. r²SCAN puts the filled 5f levels of protactinium too high and the empty ones too low, so the real gap may be much wider than r²SCAN's, as it was by 1.5 to 2 eV in our tests of three dioxides.", "Spin–orbit coupling changes the gap by at most a third, and on average narrows the direct gaps by under a third of the least one, so the bands are taken not to be inverted by it. Its band edges weren't searched for again with spin–orbit coupling, so its gap with that may be too wide."]}, "run_times": {"relaxation_and_ground_state": ["The learned potential PET-MAD, first guess at the structure, which DFT may not use (6 atoms): 15 s on 4 vCPUs (AMD EPYC).", "r²SCAN+rVV10 single point, 6 runs: from 5 s (6 atoms, 128 k-points, light settings) to 28 s (12 atoms, 64 k-points, spin-polarised, light settings) on 4 vCPUs, summing to 84 s.", "r²SCAN+rVV10 single point, 6 runs (64 k-points, spin-polarised, light settings): from 6 s (12 atoms) to 31 s (24 atoms) on 16 vCPUs, summing to 85 s.", "r²SCAN+rVV10 relaxation, 6 runs (spin-polarised): from 11 s (6 atoms, 338 k-points, 7 steps) to 6.4 min (24 atoms, 400 k-points, 2 steps) on 16 vCPUs, summing to 11 min.", "r²SCAN+rVV10 relaxation (6 atoms, 98 k-points, spin-polarised, 6 steps): 41 s on 4 vCPUs (Intel Xeon).", "r²SCAN+rVV10 single point, 2 runs (spin-polarised, light settings): 38 s (6 atoms, 128 k-points) and 55 s (12 atoms, 64 k-points) on 4 vCPUs (Intel Xeon).", "r²SCAN+rVV10 single point with band energies, 4 runs (24 atoms, spin-polarised): from 18 s (20 k-points, bands at 10 k-points) to 3.5 min (400 k-points, bands at 75 k-points) on 16 vCPUs (AMD EPYC), summing to 9.4 min.", "r²SCAN+rVV10+SOC single point with band energies (24 atoms, 20 k-points, bands at 10 k-points): 87 s on 16 vCPUs (AMD EPYC).", "Together these used 6.5 vCPU-hours."]}}